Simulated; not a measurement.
{"formula": "MnAlSi", "space_group": "I4mm", "property": "barrier to an atom's migration", "of": {"atom": "Al", "mechanism": "vacancy", "path": "the easiest"}, "method": {"name": "a search for hops in the learned potential PET-MAD, which gave no path to be calculated in r²SCAN", "program": "UPET 0.3.1 and ASE 3.30", "known_error": "Neutral vacancies in crystals with a gap weren't tested against measurements, but plain r²SCAN missed 15 measured barriers of other vacancies by 0.12 eV on average."}, "notes": ["Within one search, any second potential only recalculates the energies, with no atom moved, and its figures aren't given here.", "The remaining notes are on the crystal's structure and ground state.", "In an intermetallic compound, boride, carbide or silicide of a transition metal, the gap in r²SCAN can be too wide as well as too narrow."], "caution": "Some of these results are doubtful; see the notes after them.", "values": {"barrier_eV": null}, "structure": {"cell": {"a": 2.998, "c": 7.925}, "sites": [["Mn", "2a", 0, 0, 0], ["Al", "2a", 0, 0, 0.3272], ["Si", "2a", 0, 0, 0.6419]], "relaxed_in": "r²SCAN", "starting_structure": "a calculated one from the Alexandria database"}, "ground_state": {"method": "r²SCAN", "program": "dft", "energy_above_hull_meV_per_atom": 30, "magnetic_order": "none"}, "notes_on_the_results": {"notes": ["No barrier is given, since in the learned potential PET-MAD an atom of Si leaves its own site and fills the vacancy, which is then no longer one of Al.", "The search ran in the learned potential PET-MAD, in a supercell of 81 atoms that repeats every 9.0 Å, with the crystal's lattice held. The vacancy and its saddles were then relaxed again in a cell of 324 atoms (13.5 Å), whose energies are given. The potential has no notion of charge.", "The vacancy can rest in several forms. The lowest turned up only along one of the paths, and is on a single site (1 atom of Si has moved 2.2 Å). Another, which is 0.28 eV higher, is on a single site.", "Energies are counted from the vacancy's lowest form. The lowest hops are one of 3.00 Å along a, with its saddle at 2.91 eV; one of 6.18 Å, at 7.51 eV. Of 4 candidate hops, 2 were followed to a saddle. The search dropped 2 of the 4 beforehand, for lying over about 5 eV halfway or for sliding to another resting place.", "As the potential relaxes them, without DFT, the hops that it followed to a saddle cross the crystal in the ab plane at 2.91 eV, which fails a check and may be far off. That figure doesn't count as a value. Every barrier, place, length and energy here, but the perfect crystal's, comes from structures that the learned potential relaxed and DFT didn't.", "The remaining notes are on the crystal's structure and ground state.", "The crystal lies 30 meV per atom above another structure of this formula, one from our own calculations in space group P4/nmm."]}, "run_times": {"this_property": ["The learned potential PET-MAD, relaxations and nudged elastic bands for a vacancy's hops, then single points of the smaller cell in PET-OMat (80 atoms, at least 2 paths, minima and saddles relaxed again with 323 atoms): 2.3 h on 16 vCPUs (AMD EPYC)."]}}